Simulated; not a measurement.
{"formula": "C16H14O10", "space_group": "P-1", "property": "spin–orbit splittings at the band edges", "method": {"name": "r²SCAN with spin–orbit coupling", "program": "dft", "known_error": "In our tests on 11 semiconductors with no atom heavier than tellurium, r²SCAN's split-off energies were typically 5% under the measured ones (in Carrier and Wei, arXiv:cond-mat/0403409), while its gaps are usually too narrow, and its spin splittings have had only one test against measurement (Sakano et al., arXiv:1205.3005)."}, "notes": ["The bands, and so the gap, were made self-consistent with spin–orbit coupling, with no atom moved.", "The crystal has an inversion, which with time reversal keeps every level twofold, so no band's spins are split.", "Coordinates of k are in the reciprocal axes of the conventional cell.", "The remaining notes are on the crystal's structure and ground state.", "In a crystal of molecules, the gap in r²SCAN+rVV10 was typically 35 to 45% narrower than by G₀W₀ in our tests."], "caution": "The crystal's structure or ground state is in some doubt; see the notes after the results.", "values": {"r²SCAN_gap_without_the_coupling_eV": 2.69, "r²SCAN_gap_with_the_coupling_eV": 2.69, "valence_top_at": "zone-boundary point k = (0, 0, 0.5)", "conduction_bottom_at": "zone-boundary point k = (−0.5, 0.5, 0.5)", "valence_spin_splitting_meV": 0, "valence_spin_splitting_coefficient_α_eV_Å": 0, "conduction_spin_splitting_meV": 0, "conduction_spin_splitting_coefficient_α_eV_Å": 0}, "structure": {"cell": {"a": 6.083, "b": 5.791, "c": 10.896, "alpha": 91.76, "beta": 92.79, "gamma": 112.65}, "sites": [["C", "2i", 0.0141, 0.1198, 0.1651], ["C", "2i", 0.037, 0.7387, 0.6265], ["C", "2i", 0.0476, 0.9247, 0.9618], ["C", "2i", 0.0768, 0.7411, 0.7625], ["C", "2i", 0.203, 0.8226, 0.0132], ["C", "2i", 0.2266, 0.633, 0.8162], ["C", "2i", 0.2886, 0.6781, 0.9417], ["C", "2i", 0.2991, 0.4545, 0.745], ["H", "2i", 0.1304, 0.0426, 0.2107], ["H", "2i", 0.1942, 0.311, 0.5047], ["H", "2i", 0.2574, 0.852, 0.1103], ["H", "2i", 0.267, 0.8172, 0.3872], ["H", "2i", 0.4014, 0.595, 0.9854], ["H", "2i", 0.4638, 0.6918, 0.2617], ["H", "2i", 0.5198, 1.0105, 0.3669], ["O", "2i", 0.1794, 0.3325, 0.6533], ["O", "2i", 0.2036, 0.7953, 0.5589], ["O", "2i", 0.1853, 0.3149, 0.4131], ["O", "2i", 0.3792, 0.8804, 0.3236], ["O", "2i", 0.4906, 0.4305, 0.7917]], "relaxed_in": "r²SCAN+rVV10", "starting_structure": "a measured one from the Crystallography Open Database"}, "ground_state": {"method": "r²SCAN+rVV10", "program": "dft", "energy_above_hull_meV_per_atom": 139, "magnetic_order": "none"}, "notes_on_the_results": {"notes": ["Without the coupling, neither edge is a threefold level that lies clear of the other bands, so no split-off energy is given.", "The remaining notes are on the crystal's structure and ground state.", "The crystal's relaxation moved far from the starting structure.", "Its volume ends 9% smaller and its cell's b ends 13% shorter than in the measured structure from which it began. The calculation leaves out thermal and zero-point expansion."]}, "run_times": {"this_property": ["r²SCAN single point, 2 runs (40 atoms): 5 s (32 k-points) and 14 s (120 k-points) on 16 vCPUs (AMD EPYC).", "r²SCAN single point with band energies, 2 runs (40 atoms, 32 k-points): 12 s (bands at 53 k-points) and 14 s (bands at 111 k-points) on 16 vCPUs (AMD EPYC).", "r²SCAN+SOC single point with band energies (40 atoms, 32 k-points, with a search for the band edges over many further k-points): 19 s on 16 vCPUs (AMD EPYC).", "Together these used 17 vCPU-minutes."]}}